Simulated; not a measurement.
{"formula": "Y4NiTe3", "space_group": "Cmmm", "property": "band gap", "method": {"name": "HSE06, without phonons or spin–orbit coupling", "program": "dft", "known_error": "In our tests HSE06 left no gap in two magnets that are measured to have one of about 1 eV or more."}, "notes": ["The calculation keeps the crystal's symmetry, so it could miss a gap that needs orbitals or charges to order, or atoms to pair."], "caution": "The crystal's structure or ground state is in some doubt; see the notes after the results.", "values": {"band_gap_eV": 0.0, "sizes_of_the_largest_moments_within_atomic_spheres_μB": {"Ni": 0.36, "Y": 0.13}}, "structure": {"cell": {"a": 8.805, "b": 12.128, "c": 4.146}, "sites": [["Y", "4g", 0.2854, 0, 0], ["Y", "4j", 0, 0.2739, 0.5], ["Ni", "2c", 0.5, 0, 0.5], ["Te", "2d", 0, 0, 0.5], ["Te", "4e", 0.25, 0.25, 0]], "relaxed_in": "r²SCAN+rVV10", "starting_structure": "a calculated one from the Alexandria database"}, "ground_state": {"method": "r²SCAN+rVV10", "program": "dft", "energy_above_hull_meV_per_atom": 69, "band_gap_eV": 0.0, "band_gap_with_spin_orbit_eV": 0.0, "magnetic_order": "antiferromagnetic"}, "notes_on_the_results": {"notes": ["The remaining notes are on the crystal's structure and ground state.", "Only some starts reach its moments, and DFT often gives such a metal moments that the real one lacks, so this one's may not be real."]}, "run_times": {"this_property": ["HSE06 single point with band energies (16 atoms, 48 k-points, bands at 11 k-points, spin-polarised): 2.2 min on 32 vCPUs (AMD EPYC).", "PBEsol+U single point (16 atoms, 8 k-points, spin-polarised): 17 s on 4 vCPUs (AMD EPYC).", "HSE06 single point (16 atoms, 48 k-points, spin-polarised): 3.0 min on 32 vCPUs (AMD EPYC).", "Together these used 2.8 vCPU-hours."]}}